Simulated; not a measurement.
{"formula": "HfZr5", "space_group": "P6/mmm", "property": "relaxed structure and formation energy", "method": {"name": "r²SCAN", "program": "dft", "known_error": "On alloys and other crystals with few anions or none in our tests, it missed measured formation enthalpies by 0.05 eV per atom and volumes by 1.5% on average. Its competing phases and elements may have used any of our builds. Put on one zero, their energies agreed within 0.13 meV per atom in nine of ten, but about one magnetic run in fifty ended in another state."}, "notes": ["A learned potential took the relaxation's first steps, and DFT finished it. No distortion of lower symmetry was looked for, except any that an order of spins or orbitals brings, so the crystal may be unstable against one.", "The values with spin–orbit coupling rest on a further run, with no atom moved. All the others leave it out.", "The hull is built from a list of measured and predicted phases of these elements, in the same method. Most of those were relaxed by a learned potential and then loosely by DFT, which in a few left the potential's cell as it was.", "In our tests the cohesive energies of 22 transition metals missed by 0.4 eV per atom on average, and a compound carries its elements' errors in proportion.", "The states at the Fermi level are averaged over about 0.1 eV.", "A label such as Zr1 counts that element's sites, in the structure's order.", "The formation energy is relative to hcp Hf and ω-Zr (lower in r²SCAN than its usual form)."], "structure": {"cell": {"a": 5.026, "c": 6.282}, "sites": [["Hf", "1a", 0, 0, 0], ["Zr", "1b", 0, 0, 0.5], ["Zr", "4h", "1/3", "2/3", 0.2486]], "relaxed_in": "r²SCAN", "before_relaxation": {"source": "a calculated one from the Alexandria database", "space_group": "P6/mmm", "cell": {"a": 5.031, "c": 6.28}, "sites": [["Hf", "1a", 0, 0, 0], ["Zr", "1b", 0, 0, 0.5], ["Zr", "4h", "1/3", "2/3", 0.2486]]}}, "values": {"formation_energy_eV_per_atom": -0.014, "energy_above_hull_meV_per_atom": 1, "cohesive_energy_eV_per_atom": 5.82, "band_gap_eV": 0.0, "states_at_fermi_level_per_eV_per_atom": 0.76, "unenhanced_sommerfeld_coefficient_mJ_per_K2_per_mol_of_atoms": 1.78, "density_g_per_cm3": 7.67, "volume_Å3_per_atom": 22.9, "magnetic_order": "none", "formation_energy_with_spin_orbit_eV_per_atom": -0.015, "band_gap_with_spin_orbit_eV": 0.0, "states_at_fermi_level_with_spin_orbit_per_eV_per_atom": 0.76, "dimensions_of_bonding": 3, "is_polar": false, "nearest_neighbours_Å": {"Zr–Zr": 2.9, "Hf–Zr": 3.14}, "neighbours": {"Hf": "14 Zr (2 at 3.14 and 12 at 3.30 Å)", "Zr1": "2 Hf at 3.14 Å and 12 Zr at 3.30 Å", "Zr2": "8 Zr at 2.90 to 3.30 Å and 3 Hf at 3.30 Å"}, "lowest_mixture_of_other_formulas": [{"formula": "HfZr2", "space_group": "P6/mmm", "share_of_atoms": 0.5, "formation_energy_eV_per_atom": -0.03, "structure_is_from": "OQMD"}, {"formula": "Zr", "share_of_atoms": 0.5}], "energy_above_that_mixture_meV_per_atom": 1}, "notes_on_the_results": {"notes": ["Another structure of this formula, one from our own calculations in space group Pmmm, lies 1 meV per atom below the crystal, which counts as a tie, and has nearly the same volume.", "The relaxed crystal is itself among the listed phases, one from Alexandria.", "No lower state came from starting with parallel or opposed spins."]}, "run_times": {"relaxation_and_ground_state": ["The learned potential PET-MAD, first guess at the structure, which DFT may not use (6 atoms): 13 s on 4 vCPUs (AMD EPYC).", "r²SCAN single point, 10 runs: from 6 s (6 atoms, 294 k-points, light settings) to 35 s (12 atoms, 144 k-points, spin-polarised, light settings) on 4 vCPUs (AMD EPYC), summing to 2.4 min.", "r²SCAN relaxation (6 atoms, 384 k-points, 5 steps): 15 s on 4 vCPUs (AMD EPYC).", "r²SCAN single point with band energies (6 atoms, 448 k-points, bands at 150 k-points): 11 s on 4 vCPUs (AMD EPYC).", "r²SCAN single point with density of states (6 atoms, 180 k-points, 1,440-point k-mesh for the density of states): 7 s on 4 vCPUs (AMD EPYC).", "r²SCAN+SOC single point with density of states (6 atoms, 180 k-points, 1,440-point k-mesh for the density of states): 12 s on 16 vCPUs (AMD EPYC).", "Together these used 16 vCPU-minutes."]}}